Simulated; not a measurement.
{"formula": "BaC2", "space_group": "C2/c", "property": "effective masses", "method": {"name": "r²SCAN without spin–orbit coupling or phonons, as the bare bands' conductivity masses, averaged over each edge's carriers at 300 K", "program": "The DFT code and BoltzTraP2 26.3.1"}, "notes": ["A carrier's mass is the harmonic mean over directions.", "The distance to the next band is the least at one k-point, among the states within 0.1 eV of the edge.", "Coordinates of k are in the reciprocal axes of the conventional cell.", "The remaining notes are on the crystal's structure and ground state.", "The gap in r²SCAN is typically 20 to 30% too narrow, by our tests."], "caution": "Some of these results are doubtful; see the notes after them.", "values": {"electron_mass_mₑ": 0.54, "electron_masses_by_direction_mₑ": {"at 32° from the normal to the ab plane": 0.39, "along b": 0.43, "at 32° from a": 1.6}, "electron_density_of_states_mass_mₑ": 0.64, "effective_density_of_conduction_states_at_300_K_per_cm3": 1.3e+19, "conduction_bottom_at": "zone-boundary point k = (1, 0, 0)", "distance_to_the_next_conduction_band_eV": 2.81, "hole_mass_mₑ": 3.5, "hole_masses_by_direction_mₑ": {"along b": 2.8, "at 3° from a": 3.4, "at 3° from the normal to the ab plane": 4.9}, "hole_density_of_states_mass_mₑ": 7.4, "effective_density_of_valence_states_at_300_K_per_cm3": 5.1e+20, "valence_top_at": "zone-boundary point k = (0.5, 0.5, −0.5)", "distance_to_the_next_valence_band_eV": 0.04}, "structure": {"cell": {"a": 7.568, "b": 4.782, "c": 8.182, "beta": 108.76}, "sites": [["Ba", "4e", 0, 0.1865, 0.25], ["C", "8f", 0.2321, 0.3495, 0.9473]], "relaxed_in": "r²SCAN", "starting_structure": "a calculated one from the Materials Project"}, "ground_state": {"method": "r²SCAN", "program": "dft", "energy_above_hull_meV_per_atom": 44, "magnetic_order": "none"}, "notes_on_the_results": {"on_the_method": {"known_error": "We have no test on bands as narrow as its holes', whose masses depend strongly on the functional, and whose real carriers often hop as small polarons, while in our tests the electrons' masses of 12 semiconductors were 8% off HSE06's."}}, "run_times": {"this_property": ["r²SCAN single point with band energies, 2 runs (6 atoms, 75 k-points): 7 s (bands at 115 k-points) and 8 s (bands at 261 k-points) on 4 vCPUs (AMD EPYC).", "r²SCAN single point with band energies, 3 runs (6 atoms, 75 k-points): from 4 s (bands at 288 k-points) to 4 s (bands at 320 k-points) on 16 vCPUs (AMD EPYC), summing to 12 s.", "BoltzTraP2, band interpolation and Boltzmann transport (6 atoms, 3 bands, 624 irreducible k-points): 11 s on 4 vCPUs (AMD EPYC).", "Together these used 4.9 vCPU-minutes."]}}